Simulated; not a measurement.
{"formula": "LuCu2O4", "space_group": "I4_1/a", "property": "effective masses", "method": {"name": "r²SCAN without spin–orbit coupling or phonons, as the bare bands' conductivity masses, averaged over each edge's carriers at 300 K", "program": "The DFT code and BoltzTraP2 26.3.1", "known_error": "We have no test on magnets or on bands as narrow as its holes', whose masses depend strongly on the functional, and whose real carriers often hop as small polarons."}, "notes": ["A carrier's mass is the harmonic mean over directions.", "The distance to the next band is the least at one k-point, among the states within 0.1 eV of the edge.", "The masses are averaged over magnetic domains.", "r²SCAN puts lutetium's filled 4f level too high, so it may form the valence top here or mix into it, where a real crystal's doesn't.", "The moments are held in their order, which a real crystal may have lost at 300 K. Another order, even of nearly the same energy, can halve or double a heavy mass.", "Coordinates of k are in the reciprocal axes of the conventional cell.", "The remaining notes are on the crystal's structure and ground state.", "r²SCAN can choose the wrong magnetic order, or give one to a crystal that really has none."], "caution": "Some of these results are doubtful; see the notes after them.", "structure": {"origin_choice": 2, "cell": {"a": 5.569, "c": 9.492}, "sites": [["Lu", "4a", 0, 0.25, 0.125], ["Cu", "8d", 0, 0, 0.5], ["O", "16f", 0.1486, 0.0455, 0.3224]], "relaxed_in": "r²SCAN", "starting_structure": "a calculated one from the Materials Project"}, "values": {"electron_mass_mₑ": 1.2, "electron_masses_by_direction_mₑ": {"in the ab plane": 1.3, "along c": 1.1}, "electron_density_of_states_mass_mₑ": 1.6, "effective_density_of_conduction_states_at_300_K_per_cm3": 5.1e+19, "conduction_bottom_at": "zone-boundary point k = (0, 0, 1)", "distance_to_the_next_conduction_band_of_its_spin_eV": 0.49, "hole_mass_mₑ": 4.8, "hole_masses_by_direction_mₑ": {"in the ab plane": 6.2, "along c": 3.3}, "hole_density_of_states_mass_mₑ": 7.8, "effective_density_of_valence_states_at_300_K_per_cm3": 5.5e+20, "valence_top_at": "near k = (0.04, 0.26, 0.76)", "distance_to_the_next_valence_band_of_its_spin_eV": 0.84}, "ground_state": {"method": "r²SCAN", "program": "dft", "energy_above_hull_meV_per_atom": 0, "magnetic_order": "antiferromagnetic"}, "notes_on_the_results": {"notes": ["The valence band comes within 0.02 eV of its top at a point near k = (0.04, 0.27, 0.76) too.", "The gap of these bands, 0.38 eV, is well under HSE06's, 1.84, but HSE06 can overstate the gaps of such compounds, so either may be the nearer.", "The real crystal may be a metal, without these band edges.", "The remaining notes are on the crystal's structure and ground state.", "In its magnetic order, a distortion strains the crystal by up to 1.8% and shifts atoms by up to 0.05 Å, which is averaged out in the structure that is given.", "Without a U, the gap in r²SCAN of a compound with moments on an open d shell can be several times too narrow."]}, "run_times": {"this_property": ["r²SCAN single point with band energies, 6 runs (14 atoms, 245 k-points, spin-polarised): from 18 s (bands at 1 k-point) to 34 s (bands at 289 k-points) on 16 vCPUs (AMD EPYC), summing to 2.8 min.", "BoltzTraP2, band interpolation and Boltzmann transport (14 atoms, 6 bands, 693 irreducible k-points): 16 s on 4 vCPUs (Intel Xeon).", "Together these used 45 vCPU-minutes."]}}